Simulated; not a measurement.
{"formula": "InAlAs2", "space_group": "R3m", "property": "point defect", "of": {"defect": "As on In's site"}, "method": {"name": "r²SCAN+rVV10 supercell at one k-point, searched from several starting structures in PBEsol, corrected for its size, and set against HSE06's band edges", "program": "VASP 6.6.1, with our DFT code for the band edges and the permittivity, and pydefect 0.10.1 for the correction", "known_error": "This sort of defect wasn't checked systematically, but donors' levels deeper than 0.1 eV were 0.4 eV from measured ones on average, and anion vacancies' 0.6 eV; formation energies were 0.5 eV off for Schottky and Frenkel pairs, nearly all in halides, and a like calculation of neutral oxygen vacancies was 0.8 eV off."}, "notes": ["Charges from +2 to −4 were calculated, in a supercell of 48 atoms whose images lie 11.0 Å apart. There, at one mean-value k-point, away from Γ, VASP relaxed 28 defect structures with PBEsol, and then, with r²SCAN+rVV10, the best at each charge that the defect held. A relaxation stops, often at its first step in the second functional, once it is predicted to gain under 4 meV more in the first or 8 meV in the second, and that gain is counted. One that runs out of steps may have up to 50 meV left. The size correction (after Kumagai and Oba) uses a static permittivity of 12.2.", "Only the nearest neighbours are listed, so longer bonds may be left out."], "caution": "Some of these results are doubtful; see the notes after them.", "structure": {"cell": {"a": 4.149, "c": 20.368}, "sites": [["In", "3a", 0, 0, 0], ["Al", "3a", 0, 0, 0.4989], ["As", "3a", 0, 0, 0.1293], ["As", "3a", 0, 0, 0.6186]], "relaxed_in": "r²SCAN+rVV10", "starting_structure": "a guess, made by putting other elements into another crystal's structure, and relaxing or resizing it with learned potentials"}, "values": {"host_band_gap_eV": 1.38, "stable_charges": [2, 1, 0], "transition_levels": [{"charges": "+2/+1", "above_valence_band_eV": 0.27, "below_conduction_band_eV": 1.11}, {"charges": "+1/0", "above_valence_band_eV": 0.69, "below_conduction_band_eV": 0.7}], "formation_energy_with_fermi_level_at_valence_band_top_eV": {"+2": 0.4, "+1": 0.68, "0": 1.36, "-1": 3.09, "-2": 4.82}, "formation_energy_with_fermi_level_in_mid_gap_eV": 1.36, "growth_for_these_energies": {"favours_the_defect": "most", "chemical_potentials_from_elements_at_0_K_eV": {"As": 0.0, "In": -0.72}, "in_equilibrium_with": ["the phases into which the crystal would decompose, in its place", "elemental As", "solid AlAs from the Materials Project"]}, "opposite_growth": {"chemical_potentials_from_elements_at_0_K_eV": {"As": -0.72, "In": 0.0}, "in_equilibrium_with": ["the phases into which the crystal would decompose, in its place", "elemental In", "solid AlAs from the Materials Project"], "adds_to_formation_energy_eV": 1.44}, "unpaired_electrons": {"+2": 0, "+1": 1, "0": 0}, "capture_of_a_carrier": {"charge_before": 1, "captures": "electron", "zero_phonon_line_eV": 0.7, "relaxation_energy_eV": 0.22, "mean_phonon_energy_meV": 26, "huang_rhys_factor": 8.5, "classical_barrier_to_nonradiative_capture_eV": 0.25, "emission_peak_if_radiative_eV": 0.47, "emission_width_at_300_K_eV": 0.26}}, "ground_state": {"method": "r²SCAN+rVV10", "program": "our DFT code", "energy_above_hull_meV_per_atom": 25, "magnetic_order": "none"}, "notes_on_the_results": {"notes": ["Aligned by the mean electrostatic potential, HSE06's valence-band top lies 0.18 eV below r²SCAN+rVV10's, and its conduction-band bottom 0.11 eV above r²SCAN+rVV10's, whose gap is 1.09 eV with the supercell's settings. Unless it is said below, a deep level stays put while those edges move, so its depth changes by that edge's shift.", "No negative state was found to be stable in the gap (though the crossing (0/−1) lies only 0.35 eV inside the conduction band).", "At a charge of +2, it has 4 As at 2.45 to 2.52 Å, where In had 4 As at 2.59 to 2.63 Å. At a charge of +1, with one unpaired electron and 49% of the atoms' spin on two As, it has 4 As at 2.47 to 2.70 Å, where In had 4 As at 2.59 to 2.63 Å. At a charge of 0, it has 4 As at 2.51 to 2.87 Å, where In had 4 As at 2.59 to 2.63 Å.", "At a charge of −2 it or the atoms near it can rearrange, but the best such structure that was found misses being stable by 0.69 eV where it comes nearest: it has 4 As at 2.58 to 3.15 Å and 1 Al at 2.75 Å, where In had 4 As at 2.59 to 2.63 Å, and lies 1.1 Å off the site.", "These energies put the crystal 24 meV per atom above its competing phases of other formulas, which is within the functional's error, so it is taken as level with them, which narrows the chemical potentials' range or fixes them.", "At a charge of +1 the defect can capture an electron from the conduction-band bottom, which frees 0.70 eV. The atoms then move, by 2.9 amu^½ Å in mass-weighted distance, and give 0.22 eV to phonons, so the emission peaks at 0.47 eV. Of that relaxation, 0.04 eV is the correction for the cell's size, mostly for the ions' polarisation beyond it. The motion and its forces are only those within the cell. By the forces that set off that motion, the phonons' mean energy is 26 meV, and so the Huang–Rhys factor is 8.5. That makes the band 0.18 eV wide at half its height in the cold, and 0.26 eV at 300 K. The two states' parabolas cross 0.25 eV up, which is the classical barrier to capture without light. Any error in HSE06's gap passes into these energies. Stiff modes rule the phonons' mean energy, so the Huang–Rhys factor is a lower bound. In our tests in GaN, this method's emission peaks were 0.15 to 0.9 eV too low.", "That near the valence-band top, and at so high a charge, (+2/+1) may not lie in the gap at all, given the error of the correction for the cell's size.", "With the Fermi level at the valence-band top, the formation energy is 6.76 eV at a charge of −3 and 8.63 eV at −4. By these runs those charges are never stable, and in a larger cell the defect may not keep them.", "The remaining notes are on the crystal's structure and ground state.", "The crystal lies 25 meV per atom above another structure of this formula, one from Alexandria in space group I-42d.", "At its size, the gap in r²SCAN+rVV10 is typically 20 to 40% too narrow, by our tests, and can be under half the real one."]}, "run_times": {"this_property": ["Our DFT code, r²SCAN single point, 2 runs (4 atoms): 5 s (108 k-points) and 5 s (392 k-points) on 4 vCPUs (AMD EPYC).", "Our DFT code, r²SCAN single point with band energies, 3 runs (4 atoms): from 5 s (108 k-points, bands at 68 k-points) to 6 s (196 k-points, bands at 4 k-points) on 4 vCPUs (AMD EPYC), summing to 17 s.", "Our DFT code, HSE06 single point with band energies (4 atoms, 196 k-points, bands at 1 k-point): 26 s on 16 vCPUs (AMD EPYC).", "Our DFT code, r²SCAN DFPT Γ-point phonons, permittivity and Born charges with their ground state (4 atoms, 256 k-points, 1,372-point k-mesh for the density and further k-points of its own for the field's response): 38 s on 16 vCPUs (AMD EPYC).", "pydefect, finite-size charge corrections, 30 runs: 2 s each on 4 vCPUs (Intel Xeon), summing to 60 s.", "Its runs, timed or not, include those on the perfect crystal, and any on an element, but not those behind its hull of competing phases."]}}